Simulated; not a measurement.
{"material": "amorphous Sc₀.₆Ca₀.₄O₁.₃ on GaN", "family": "amorphous insulators on GaN and silicon carbide", "design": {"channel": "GaN", "host": "Sc", "guest": "Ca", "share": 0.4, "nitrogen": 0}, "what": "one cell of amorphous Sc₀.₆Ca₀.₄O₁.₃", "formula": "Ca19Sc28O61", "method": "Quenched from the melt with the learned potential PET-MAD, which also gave the vibrations, and relaxed with its cell in r²SCAN (our DFT code). The gap with vibrations is from one snapshot, so its difference from the gap at rest is noisy. A gap is at Γ. It passes over one filled level for every 20 anions, and up to as many empty ones that are spread over fewer than ten atoms. Our DFT code is version 0.2.0, and VASP is version 6.6.1, in our patched build r10. PET-MAD gives forces in two ways, as the gradient of its energy and by a quicker direct prediction, which needn't agree with it. This cell was quenched with the gradient, and the glasses in the method's own check against measurements with the direct forces. The optical permittivity is from r²SCAN in VASP.", "check_against_measurements": {"summary": "Barriers for holes were compared with 18 photoemission values from three groups, mostly of simple oxides on GaN. A change of insulator within one group's values was 0.63 eV off, against 1.03 eV for predicting no change, but among the metal oxides alone it was hardly better than predicting no change. Barriers for electrons failed the same check (1.6 eV off, no better than no change), and oxynitrides, the interface's own dipole and the other properties are unchecked.", "properties": {"barrier for holes": {"bar": "missed, with an error in a change of 0.63 eV, where 0.5 was allowed and predicting no change gives 1.03", "least_change_taken_as_resolved": "0.65 eV"}}, "failed": {"barrier for electrons": "an error in a change of 1.63 eV, against a bar of 0.50 and 1.60 for predicting no change"}}, "known_limit": "Against 12 measured cases on GaN and SiC, ten of this method's conduction edges were within about 0.8 eV, as often high as low. MgO's was about 3 eV too low, and that of an oxide of Al and Ti 1.5 eV too high. So a change in the barrier for electrons between insulators was no better than predicting none.", "caveats": ["By our own rule, a cell is partly crystallised if its cations' strongest Bragg peak is over half a perfect crystal's. Glassy ones have 0.15 to 0.4 of it, and some lie between.", "The hybrid's gaps of these glasses can miss those of real films by about 2 eV either way. Silica's is 9.9 eV against a measured 8.9 (Afanas'ev and Stesmans, 2000), and MgO's barriers on GaN are 2.3 eV for holes and 0.1 for electrons, against a measured 1.2 and 2.8 (Supardan and colleagues, 2019)."], "quench_ps": 13.8, "partly_crystallised": false, "density_g_cm3": 3.255, "optical_permittivity_zz": 3.648, "gap_ev": {"r2scan": 4.053, "hse06": 5.05, "dielectric_dependent_pbe0": 6.0, "dielectric_dependent_pbe0_with_vibrations": 5.66}, "cations": {"Ca": {"anions_around": 5.737, "median_bond_angstrom": 2.361}, "Sc": {"anions_around": 5.321, "median_bond_angstrom": 2.068}}, "largest_force_left_ev_angstrom": 0.017, "structure_from_learned_potential": {"lattice_angstrom": [[11.501, 0.0, 0.0], [0.0, 11.501, 0.0], [0.0, 0.0, 11.501]], "sites_fractional": [["O", 0.8864, 0.9822, 0.1172], ["Ca", 0.4686, 0.6055, 0.9285], ["O", 0.6449, 0.4594, 0.9057], ["O", 0.9403, 0.706, 0.5037], ["Sc", 0.5312, 0.3726, 0.7809], ["Ca", 0.043, 0.349, 0.2033], ["O", 0.1297, 0.5009, 0.4305], ["Sc", 0.969, 0.0005, 0.7304], ["Ca", 0.9631, 0.6859, 0.6983], ["O", 0.6279, 0.5375, 0.2116], ["O", 0.7003, 0.1174, 0.4308], ["Sc", 0.7184, 0.4199, 0.3024], ["Sc", 0.4396, 0.1634, 0.9593], ["Sc", 0.6672, 0.7012, 0.1651], ["O", 0.6912, 0.3428, 0.6928], ["O", 0.523, 0.7719, 0.2223], ["Ca", 0.465, 0.8958, 0.681], ["Ca", 0.5696, 0.1838, 0.2782], ["O", 0.2792, 0.95, 0.7493], ["O", 0.201, 0.2865, 0.1031], ["O", 0.1611, 0.7842, 0.4446], ["O", 0.9107, 0.2827, 0.526], ["O", 0.5021, 0.9981, 0.2966], ["O", 0.5816, 0.3469, 0.3929], ["O", 0.1407, 0.3522, 0.8753], ["Ca", 0.9786, 0.8575, 0.9585], ["Sc", 0.8922, 0.8345, 0.2086], ["O", 0.4371, 0.7839, 0.851], ["O", 0.1646, 0.0562, 0.0846], ["O", 0.4131, 0.3524, 0.9191], ["O", 0.061, 0.0428, 0.8697], ["O", 0.1037, 0.1826, 0.3036], ["O", 0.7095, 0.2763, 0.1727], ["Sc", 0.3785, 0.0436, 0.414], ["Sc", 0.7904, 0.3782, 0.8539], ["Sc", 0.2233, 0.6252, 0.5128], ["Sc", 0.5504, 0.8791, 0.9411], ["O", 0.1014, 0.5108, 0.0744], ["O", 0.887, 0.4734, 0.9628], ["O", 0.794, 0.2189, 0.9122], ["Sc", 0.0284, 0.0692, 0.1886], ["O", 0.0584, 0.8569, 0.6566], ["Ca", 0.325, 0.1469, 0.6845], ["Sc", 0.2794, 0.1638, 0.1971], ["O", 0.2356, 0.0362, 0.5162], ["O", 0.5987, 0.8047, 0.5615], ["O", 0.6541, 0.0503, 0.9998], ["O", 0.8164, 0.9131, 0.5266], ["Sc", 0.0422, 0.4976, 0.8789], ["Ca", 0.7667, 0.6497, 0.8914], ["O", 0.9686, 0.203, 0.0902], ["Sc", 0.8385, 0.1137, 0.529], ["Sc", 0.1652, 0.8331, 0.282], ["Ca", 0.2539, 0.7228, 0.7959], ["O", 0.2756, 0.9713, 0.2756], ["O", 0.7599, 0.7826, 0.3024], ["Sc", 0.1221, 0.1593, 0.4768], ["Sc", 0.4109, 0.8966, 0.1851], ["O", 0.0035, 0.0523, 0.5497], ["Ca", 0.5839, 0.2153, 0.5637], ["O", 0.8039, 0.082, 0.6955], ["O", 0.7866, 0.5039, 0.4487], ["Sc", 0.2736, 0.4197, 0.0172], ["Sc", 0.7378, 0.8602, 0.6813], ["O", 0.8905, 0.4801, 0.2262], ["O", 0.6218, 0.9331, 0.7909], ["O", 0.2869, 0.7459, 0.1878], ["Sc", 0.8107, 0.4072, 0.5893], ["Ca", 0.9764, 0.5862, 0.3639], ["O", 0.4689, 0.0548, 0.5613], ["O", 0.4301, 0.318, 0.6415], ["Ca", 0.7509, 0.6922, 0.4875], ["O", 0.1578, 0.5668, 0.6751], ["O", 0.4377, 0.2138, 0.1242], ["O", 0.8732, 0.8737, 0.7994], ["Ca", 0.287, 0.4267, 0.7481], ["Ca", 0.5537, 0.3909, 0.0804], ["Sc", 0.6866, 0.0973, 0.8338], ["Ca", 0.49, 0.6407, 0.6012], ["Ca", 0.0653, 0.407, 0.5902], ["Ca", 0.4253, 0.6089, 0.2647], ["O", 0.5376, 0.1802, 0.8107], ["O", 0.0103, 0.926, 0.3129], ["O", 0.1966, 0.2722, 0.5831], ["Sc", 0.2156, 0.8879, 0.5981], ["Ca", 0.6464, 0.9265, 0.4072], ["O", 0.4094, 0.9714, 0.0184], ["O", 0.2815, 0.146, 0.8933], ["Sc", 0.7905, 0.1529, 0.0715], ["O", 0.3916, 0.5057, 0.1077], ["O", 0.916, 0.4568, 0.7277], ["O", 0.1761, 0.8165, 0.9626], ["O", 0.4554, 0.5291, 0.7501], ["Ca", 0.3765, 0.367, 0.4578], ["Sc", 0.1143, 0.1947, 0.9636], ["O", 0.7617, 0.6871, 0.6961], ["O", 0.2561, 0.5752, 0.9205], ["O", 0.3265, 0.7538, 0.6106], ["Sc", 0.2432, 0.9737, 0.9229], ["O", 0.354, 0.2008, 0.3545], ["O", 0.9976, 0.6643, 0.899], ["Sc", 0.9812, 0.871, 0.4873], ["Sc", 0.1871, 0.6732, 0.06], ["Sc", 0.9372, 0.5794, 0.0944], ["O", 0.3773, 0.5658, 0.4558], ["O", 0.6168, 0.7282, 0.996], ["O", 0.8322, 0.7217, 0.0801], ["O", 0.041, 0.722, 0.188]]}, "structure_after_r2scan": {"lattice_angstrom": [[11.711, -0.377, 0.19], [-0.377, 11.49, 0.029], [0.19, 0.029, 11.375]], "sites_fractional": [["O", 0.9064, 0.9511, 0.1142], ["Ca", 0.4726, 0.6046, 0.9246], ["O", 0.6473, 0.459, 0.9062], ["O", 0.9342, 0.7199, 0.4831], ["Sc", 0.5337, 0.3743, 0.782], ["Ca", 0.043, 0.3431, 0.2078], ["O", 0.1173, 0.4977, 0.441], ["Sc", 0.9648, 0.004, 0.7317], ["Ca", 0.9584, 0.6875, 0.6834], ["O", 0.6225, 0.5476, 0.2114], ["O", 0.7067, 0.121, 0.4315], ["Sc", 0.7128, 0.428, 0.2971], ["Sc", 0.4287, 0.1728, 0.9617], ["Sc", 0.6693, 0.7084, 0.1472], ["O", 0.6898, 0.3479, 0.691], ["O", 0.52, 0.7889, 0.1511], ["Ca", 0.465, 0.8963, 0.6914], ["Ca", 0.5744, 0.178, 0.2719], ["O", 0.2789, 0.939, 0.756], ["O", 0.1995, 0.2855, 0.1035], ["O", 0.17, 0.7736, 0.4512], ["O", 0.895, 0.298, 0.5267], ["O", 0.4993, 0.9885, 0.3023], ["O", 0.5779, 0.3374, 0.3893], ["O", 0.138, 0.3527, 0.8739], ["Ca", 0.9831, 0.8516, 0.9553], ["Sc", 0.8976, 0.8172, 0.2177], ["O", 0.4352, 0.782, 0.8647], ["O", 0.1636, 0.0576, 0.0835], ["O", 0.4101, 0.3567, 0.9234], ["O", 0.0599, 0.0418, 0.8682], ["O", 0.1017, 0.1788, 0.3021], ["O", 0.702, 0.289, 0.1652], ["Sc", 0.3751, 0.0377, 0.4158], ["Sc", 0.7895, 0.385, 0.8489], ["Sc", 0.225, 0.6153, 0.5164], ["Sc", 0.5523, 0.8699, 0.9551], ["O", 0.1009, 0.5083, 0.0817], ["O", 0.8942, 0.4762, 0.9537], ["O", 0.7992, 0.2275, 0.9074], ["Sc", 0.0245, 0.0601, 0.1861], ["O", 0.0513, 0.8666, 0.6509], ["Ca", 0.3219, 0.1388, 0.6829], ["Sc", 0.2693, 0.1636, 0.2027], ["O", 0.2325, 0.0239, 0.5224], ["O", 0.5978, 0.808, 0.568], ["O", 0.6717, 0.0502, 0.013], ["O", 0.8162, 0.9185, 0.5289], ["Sc", 0.0525, 0.5056, 0.8618], ["Ca", 0.7805, 0.648, 0.8845], ["O", 0.9658, 0.1957, 0.0944], ["Sc", 0.8422, 0.1247, 0.533], ["Sc", 0.1639, 0.8293, 0.2898], ["Ca", 0.2518, 0.7234, 0.8076], ["O", 0.2725, 0.976, 0.2732], ["O", 0.7415, 0.7905, 0.2939], ["Sc", 0.1473, 0.1573, 0.4694], ["Sc", 0.4046, 0.9059, 0.1765], ["O", 0.0043, 0.0717, 0.5482], ["Ca", 0.5883, 0.2157, 0.5623], ["O", 0.8073, 0.0821, 0.702], ["O", 0.7757, 0.5139, 0.4421], ["Sc", 0.2699, 0.4245, 0.0184], ["Sc", 0.7345, 0.8589, 0.6873], ["O", 0.8883, 0.4658, 0.2299], ["O", 0.6206, 0.9349, 0.7984], ["O", 0.2892, 0.748, 0.2002], ["Sc", 0.8064, 0.4243, 0.5857], ["Ca", 0.9753, 0.5788, 0.3676], ["O", 0.4653, 0.053, 0.5615], ["O", 0.4363, 0.3082, 0.6447], ["Ca", 0.7476, 0.701, 0.4807], ["O", 0.1589, 0.5527, 0.6849], ["O", 0.4333, 0.2134, 0.1341], ["O", 0.8693, 0.8684, 0.801], ["Ca", 0.2901, 0.4133, 0.7439], ["Ca", 0.5458, 0.3963, 0.0836], ["Sc", 0.6873, 0.0985, 0.8422], ["Ca", 0.4842, 0.6427, 0.5981], ["Ca", 0.0608, 0.3891, 0.5981], ["Ca", 0.4263, 0.6223, 0.2577], ["O", 0.545, 0.1855, 0.8283], ["O", 0.0165, 0.922, 0.3149], ["O", 0.2044, 0.2734, 0.5857], ["Sc", 0.2143, 0.8747, 0.6034], ["Ca", 0.6472, 0.9335, 0.4126], ["O", 0.4055, 0.9842, 0.0128], ["O", 0.278, 0.1497, 0.8863], ["Sc", 0.7907, 0.173, 0.0695], ["O", 0.3886, 0.51, 0.1113], ["O", 0.9152, 0.4695, 0.7189], ["O", 0.178, 0.816, 0.9794], ["O", 0.4598, 0.5249, 0.7463], ["Ca", 0.3899, 0.3625, 0.4598], ["Sc", 0.1157, 0.1936, 0.9599], ["O", 0.7625, 0.6848, 0.6857], ["O", 0.2562, 0.5772, 0.9268], ["O", 0.3261, 0.7463, 0.6175], ["Sc", 0.2434, 0.9747, 0.9294], ["O", 0.3297, 0.194, 0.3703], ["O", 0.0135, 0.6694, 0.8766], ["Sc", 0.978, 0.8882, 0.4887], ["Sc", 0.1908, 0.6713, 0.0729], ["Sc", 0.939, 0.5655, 0.096], ["O", 0.3755, 0.5611, 0.4521], ["O", 0.6364, 0.7237, 0.9708], ["O", 0.84, 0.7052, 0.0833], ["O", 0.0439, 0.7109, 0.1977]]}, "run_times": ["r²SCAN and HSE06 on the channel's crystal in our DFT code (4 atoms): 11 s on 16 vCPUs (Intel Xeon).", "melt and quench of the insulator on the channel with PET-MAD, 10 runs (292 atoms): 1,396 to 2,724 s each on 16 vCPUs (AMD EPYC).", "r²SCAN relaxation of the stack in our DFT code, 10 runs (382 atoms): 433 to 1,124 s each on 16 vCPUs (Intel Xeon).", "melt, quench and vibrations of the glass with PET-MAD, on its energy's gradient, 6 runs (108 atoms): 2,335 to 2,747 s each on 4 vCPUs (Intel Xeon).", "r²SCAN relaxation of the glass in our DFT code, 6 runs (108 atoms): 137 to 503 s each on 16 vCPUs (AMD EPYC, Intel Xeon).", "levels of the glass in our DFT code, once with HSE06 and twice with dielectric-dependent PBE0, 6 runs (108 atoms): 348 to 653 s each on 16 vCPUs (AMD EPYC, Intel Xeon)."]}